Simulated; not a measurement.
{"formula": "RbHo2Cu3S5", "space_group": "Cmcm", "property": "infrared spectrum", "method": {"name": "r²SCAN, from the harmonic vibrations at Γ and the Born charges", "program": "our DFT code", "known_error": "In our tests of r²SCAN on 200 measured infrared and Raman lines of 41 crystals, half of the frequencies were within 1.6% and nine in ten within 7%, soft ones worst, but no intensity was compared with a measurement; none of those tests used our PAW files with 4f in the core."}, "notes": ["By symmetry, the optical modes are 11Ag + 7B1g + 4B2g + 11B3g, seen in Raman spectra alone; 10B1u + 10B2u + 6B3u, seen in infrared spectra alone; and 4Au, seen in neither.", "Only a few kinds of bond are examined in naming a mode's motion, so it may also stretch others.", "The lines are at their harmonic, transverse frequencies. Stability away from Γ wasn't calculated. Intensities are areas, averaged over directions and for a mole of the formula as it's written. A relative one has the largest as 100, and is null where symmetry forbids the line. Brackets give the direction of the field that is absorbed. Only the main shares of the kinetic energy are given.", "The remaining notes are on the crystal's structure and ground state.", "Ho is calculated as trivalent, with its 4f electrons held in the core, so their moment and levels are left out. Its PAW file is pslibrary's, regenerated with an added f projector that was set by agreement with VASP.", "r²SCAN puts Cu's and Ag's filled d levels too high, so such a compound's gap is typically 0.6 to 1.1 eV too narrow, and can close."], "caution": "Some of these results are doubtful; see the notes after them.", "values": {"infrared_active_lines": 26, "strongest_line_cm-1": 210, "its_intensity_km_per_mol": 812, "total_intensity_km_per_mol": 3170, "highest_polar_longitudinal_frequency_cm-1": 349, "lines": [{"frequency_cm-1": 25, "symmetry": "B1u (∥ c)", "relative_intensity": 3, "raman_active": false, "kinetic_energy": "Cu 54%, Ho 32%"}, {"frequency_cm-1": 38, "symmetry": "Au", "relative_intensity": null, "raman_active": false, "kinetic_energy": "Ho 59%, Cu 22%, S 19%"}, {"frequency_cm-1": 47, "symmetry": "B3g", "relative_intensity": null, "raman_active": true, "kinetic_energy": "Cu 92%", "motion": "stretches Cu–S"}, {"frequency_cm-1": 50, "symmetry": "B1u (∥ c)", "relative_intensity": 2, "raman_active": false, "kinetic_energy": "Cu 64%, Ho 23%"}, {"frequency_cm-1": 50, "symmetry": "B1g", "relative_intensity": null, "raman_active": true, "kinetic_energy": "Rb 52%, Ho 21%, Cu 16%"}, {"frequency_cm-1": 55, "symmetry": "Ag", "relative_intensity": null, "raman_active": true, "kinetic_energy": "Rb 35%, Cu 30%, Ho 22%"}, {"frequency_cm-1": 64, "symmetry": "B2u (∥ b)", "relative_intensity": 0, "raman_active": false, "kinetic_energy": "Cu 71%"}, {"frequency_cm-1": 64, "symmetry": "B3u (∥ a)", "relative_intensity": 0, "raman_active": false, "kinetic_energy": "Rb 76%"}, {"frequency_cm-1": 70, "symmetry": "B2g", "relative_intensity": null, "raman_active": true, "kinetic_energy": "Ho 81%"}, {"frequency_cm-1": 70, "symmetry": "B2u (∥ b)", "relative_intensity": 0, "raman_active": false, "kinetic_energy": "Cu 51%, Rb 22%, Ho 18%"}, {"frequency_cm-1": 72, "symmetry": "B1g", "relative_intensity": null, "raman_active": true, "kinetic_energy": "Ho 51%, Rb 36%"}, {"frequency_cm-1": 73, "symmetry": "B3g", "relative_intensity": null, "raman_active": true, "kinetic_energy": "Ho 70%, Cu 16%"}, {"frequency_cm-1": 74, "symmetry": "Ag", "relative_intensity": null, "raman_active": true, "kinetic_energy": "Cu 82%"}, {"frequency_cm-1": 76, "symmetry": "B3g", "relative_intensity": null, "raman_active": true, "kinetic_energy": "Cu 75%, Rb 17%"}, {"frequency_cm-1": 77, "symmetry": "B1u (∥ c)", "relative_intensity": 0, "raman_active": false, "kinetic_energy": "Cu 69%, Ho 28%"}, {"frequency_cm-1": 86, "symmetry": "B1g", "relative_intensity": null, "raman_active": true, "kinetic_energy": "Cu 84%"}, {"frequency_cm-1": 86, "symmetry": "B2g", "relative_intensity": null, "raman_active": true, "kinetic_energy": "Cu 82%"}, {"frequency_cm-1": 87, "symmetry": "Ag", "relative_intensity": null, "raman_active": true, "kinetic_energy": "Ho 44%, Cu 42%"}, {"frequency_cm-1": 87, "symmetry": "B2u (∥ b)", "relative_intensity": 0, "raman_active": false, "kinetic_energy": "Ho 47%, Cu 24%, Rb 22%"}, {"frequency_cm-1": 87, "symmetry": "B3u (∥ a)", "relative_intensity": 5, "raman_active": false, "kinetic_energy": "Cu 59%, S 17%"}, {"frequency_cm-1": 89, "symmetry": "B1g", "relative_intensity": null, "raman_active": true, "kinetic_energy": "Cu 60%, S 17%"}, {"frequency_cm-1": 91, "symmetry": "B3g", "relative_intensity": null, "raman_active": true, "kinetic_energy": "Rb 64%, Cu 21%"}, {"frequency_cm-1": 92, "symmetry": "Au", "relative_intensity": null, "raman_active": false, "kinetic_energy": "Cu 66%, Ho 29%"}, {"frequency_cm-1": 93, "symmetry": "B3u (∥ a)", "relative_intensity": 3, "raman_active": false, "kinetic_energy": "Cu 71%, Ho 19%"}, {"frequency_cm-1": 96, "symmetry": "B1u (∥ c)", "relative_intensity": 3, "raman_active": false, "kinetic_energy": "Rb 83%"}, {"frequency_cm-1": 101, "symmetry": "Ag", "relative_intensity": null, "raman_active": true, "kinetic_energy": "Rb 50%, Cu 42%"}, {"frequency_cm-1": 102, "symmetry": "B2u (∥ b)", "relative_intensity": 4, "raman_active": false, "kinetic_energy": "Cu 48%, Rb 35%"}, {"frequency_cm-1": 102, "symmetry": "B3g", "relative_intensity": null, "raman_active": true, "kinetic_energy": "Ho 73%"}, {"frequency_cm-1": 119, "symmetry": "Ag", "relative_intensity": null, "raman_active": true, "kinetic_energy": "Ho 74%, S 22%"}, {"frequency_cm-1": 123, "symmetry": "B1u (∥ c)", "relative_intensity": 4, "raman_active": false, "kinetic_energy": "Cu 61%, Ho 23%, S 16%"}, {"frequency_cm-1": 130, "symmetry": "B2u (∥ b)", "relative_intensity": 2, "raman_active": false, "kinetic_energy": "Cu 60%, Ho 27%"}, {"frequency_cm-1": 136, "symmetry": "B3g", "relative_intensity": null, "raman_active": true, "kinetic_energy": "Cu 75%"}, {"frequency_cm-1": 137, "symmetry": "Ag", "relative_intensity": null, "raman_active": true, "kinetic_energy": "Cu 75%"}, {"frequency_cm-1": 172, "symmetry": "B1u (∥ c)", "relative_intensity": 75, "raman_active": false, "kinetic_energy": "S 69%, Ho 16%, Cu 15%", "motion": "stretches Cu–S"}, {"frequency_cm-1": 193, "symmetry": "B2u (∥ b)", "relative_intensity": 0, "raman_active": false, "kinetic_energy": "S 82%", "motion": "stretches Cu–S"}, {"frequency_cm-1": 199, "symmetry": "Ag", "relative_intensity": null, "raman_active": true, "kinetic_energy": "S 66%, Ho 18%, Cu 16%", "motion": "stretches Cu–S"}, {"frequency_cm-1": 210, "symmetry": "B3u (∥ a)", "relative_intensity": 100, "raman_active": false, "kinetic_energy": "S 83%"}, {"frequency_cm-1": 210, "symmetry": "Au", "relative_intensity": null, "raman_active": false, "kinetic_energy": "S 84%"}, {"frequency_cm-1": 212, "symmetry": "B3g", "relative_intensity": null, "raman_active": true, "kinetic_energy": "S 82%", "motion": "stretches Cu–S"}, {"frequency_cm-1": 218, "symmetry": "B1g", "relative_intensity": null, "raman_active": true, "kinetic_energy": "S 89%"}, {"frequency_cm-1": 218, "symmetry": "B2g", "relative_intensity": null, "raman_active": true, "kinetic_energy": "S 90%"}, {"frequency_cm-1": 226, "symmetry": "B2u (∥ b)", "relative_intensity": 82, "raman_active": false, "kinetic_energy": "S 74%, Ho 20%"}, {"frequency_cm-1": 227, "symmetry": "B1u (∥ c)", "relative_intensity": 8, "raman_active": false, "kinetic_energy": "S 80%, Ho 18%"}, {"frequency_cm-1": 237, "symmetry": "B3g", "relative_intensity": null, "raman_active": true, "kinetic_energy": "S 88%"}, {"frequency_cm-1": 238, "symmetry": "Ag", "relative_intensity": null, "raman_active": true, "kinetic_energy": "S 89%"}, {"frequency_cm-1": 246, "symmetry": "Ag", "relative_intensity": null, "raman_active": true, "kinetic_energy": "S 89%", "motion": "stretches Cu–S"}, {"frequency_cm-1": 248, "symmetry": "B2u (∥ b)", "relative_intensity": 0, "raman_active": false, "kinetic_energy": "S 92%", "motion": "stretches Cu–S"}, {"frequency_cm-1": 263, "symmetry": "B1u (∥ c)", "relative_intensity": 41, "raman_active": false, "kinetic_energy": "S 90%"}, {"frequency_cm-1": 263, "symmetry": "Au", "relative_intensity": null, "raman_active": false, "kinetic_energy": "S 92%", "motion": "stretches Cu–S"}, {"frequency_cm-1": 263, "symmetry": "B3u (∥ a)", "relative_intensity": 17, "raman_active": false, "kinetic_energy": "S 92%", "motion": "stretches Cu–S"}, {"frequency_cm-1": 265, "symmetry": "B1g", "relative_intensity": null, "raman_active": true, "kinetic_energy": "S 91%", "motion": "stretches Cu–S"}, {"frequency_cm-1": 265, "symmetry": "B2g", "relative_intensity": null, "raman_active": true, "kinetic_energy": "S 91%", "motion": "stretches Cu–S"}, {"frequency_cm-1": 267, "symmetry": "B3g", "relative_intensity": null, "raman_active": true, "kinetic_energy": "S 96%"}, {"frequency_cm-1": 268, "symmetry": "Ag", "relative_intensity": null, "raman_active": true, "kinetic_energy": "S 97%"}, {"frequency_cm-1": 286, "symmetry": "B2u (∥ b)", "relative_intensity": 3, "raman_active": false, "kinetic_energy": "S 88%"}, {"frequency_cm-1": 289, "symmetry": "B1u (∥ c)", "relative_intensity": 9, "raman_active": false, "kinetic_energy": "S 98%"}, {"frequency_cm-1": 294, "symmetry": "B3u (∥ a)", "relative_intensity": 4, "raman_active": false, "kinetic_energy": "S 76%, Cu 24%", "motion": "stretches Cu–S"}, {"frequency_cm-1": 294, "symmetry": "B1g", "relative_intensity": null, "raman_active": true, "kinetic_energy": "S 77%, Cu 23%", "motion": "stretches Cu–S"}, {"frequency_cm-1": 299, "symmetry": "B3g", "relative_intensity": null, "raman_active": true, "kinetic_energy": "S 96%", "motion": "stretches Cu–S"}, {"frequency_cm-1": 305, "symmetry": "B2u (∥ b)", "relative_intensity": 3, "raman_active": false, "kinetic_energy": "S 97%", "motion": "stretches Cu–S"}, {"frequency_cm-1": 306, "symmetry": "Ag", "relative_intensity": null, "raman_active": true, "kinetic_energy": "S 98%", "motion": "stretches Cu–S"}, {"frequency_cm-1": 336, "symmetry": "B1u (∥ c)", "relative_intensity": 18, "raman_active": false, "kinetic_energy": "S 98%"}, {"frequency_cm-1": 349, "symmetry": "B3g", "relative_intensity": null, "raman_active": true, "kinetic_energy": "S 94%"}]}, "structure": {"cell": {"a": 3.922, "b": 13.843, "c": 16.447}, "sites": [["Rb", "4c", 0, 0.0653, 0.25], ["Ho", "8f", 0, 0.1928, 0.5932], ["Cu", "4c", 0, 0.3459, 0.25], ["Cu", "8f", 0, 0.4174, 0.5368], ["S", "4c", 0, 0.7624, 0.25], ["S", "8f", 0, 0.167, 0.0688], ["S", "8f", 0, 0.4382, 0.1136]], "relaxed_in": "r²SCAN", "starting_structure": "a measured one from the Crystallography Open Database"}, "ground_state": {"method": "r²SCAN", "program": "our DFT code", "energy_above_hull_meV_per_atom": 0, "magnetic_order_without_4f_moments": "none"}, "notes_on_the_results": {"notes": ["The second strongest line, at 226 cm⁻¹, is 82% as strong as the strongest, so a small error could make them change places.", "The Born charges, as means over directions and each element's atoms, are 1.37 for Rb, 3.89 for Ho, 0.71 for Cu and −2.25 for S. A line's dipole needn't follow from the mean Born charges, since their principal values run from 1.03 to 1.56 for Rb, from 0.44 to 1.13 for Cu and from −3.94 to −1.49 for S."]}, "run_times": {"this_property": ["Our DFT code, r²SCAN DFPT Γ-point phonons, permittivity and Born charges with their ground state (22 atoms, 48 k-points, 384-point k-mesh for the field's response in a reduced basis): 25 min on 16 vCPUs (AMD EPYC)."]}}